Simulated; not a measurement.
{"material": "Sn on BeTe(110)", "family": "semiconductors under one contact", "design": {"semiconductor": "BeTe", "face": "(110)", "contact": "Sn"}, "name": "Sn on BeTe(110)", "semiconductor": "BeTe", "semiconductor_face": "(110)", "contact": "Sn", "contact_structure": "white tin", "contact_space_group": "I4_1/amd", "spin": "none, so any magnetic order is left out", "terminating_element": null, "segregated_element": null, "method": "Periodic cells of alternating semiconductor and contact, each with two interfaces and its own orientation of the contact, which takes the strain. The learned potential PET-MAD chose each cell's endings and arrangement. Our DFT code then relaxed all but the semiconductor's middle in r²SCAN (PAW, 480 eV). A barrier joins r²SCAN's Fermi level to the bulk's HSE06 band edges through the electrostatic potential in that middle, with spin–orbit coupling in the valence edge. It and the interface energy are means of the cell's two interfaces. The interface energy is against the bulk semiconductor and the strained contact, whose strain energy is the learned potential's, at the chemical potentials given, which are in the middle of any range that is left free, and against the pure element for any added atoms. That with no reservoir has each cell at the potentials that favour it least, of those that the two crystals allow. A relaxation has settled once its forces are under 0.12 eV/Å and the next step promises under 0.03 eV, or once they are under 0.35 eV/Å and two steps have gained under 0.03 eV.", "check_against_measurements": {"summary": "The calculated electron barriers were compared with 84 published values, for cleanly laid metals and a few silicides on 16 semiconductors, and their difference between two semiconductors under one contact was 0.42 eV off (root mean square), or 0.38 eV without two partly finished cases. Diamond, SiC, GaN and ZnO were then set aside, as their barriers had been 0.6 to 1.2 eV off in separate checks of changing the contact, and on the other eleven it was 0.30 eV off, against 0.58 eV for predicting none, with barriers that were 0.16 eV too low on average, and nearly 0.4 eV on ZnS, ZnTe and CdTe. The difference between two contacts on one III–V crystal was worse than predicting none, and so was that between two nitrides or other such compounds on Si or Ge. On Ge, counting a later comparison, six of the seven contacts that were calculated under 0.35 eV measure 0.49 to 0.60. The ordered alloys, InAs, GaSb, AlSb, AlP, BP, BAs, BeTe, CdSe, the polar faces of CdS, compound contacts on any of these but Si and Ge, hole barriers, interface energies and the effect of changing the face are unchecked.", "properties": {"electron barrier": {"bar": "missed, with an error in a change of 0.42 eV, against a bar of 0.40 and 1.50 for predicting no change, once two partly finished cases are counted", "least_change_taken_as_resolved": "0.45 eV"}}, "failed": {"a barrier's change between two contacts on one III–V crystal": "an error in a change of 0.22 eV, against a bar of 0.40 and 0.17 for predicting no change", "a barrier's change between two nitrides or other such compounds on Si or Ge": "an error in a change of 0.36 eV, against a bar of 0.40 and 0.26 for predicting no change"}}, "notes": ["every interface is clean and at 0 K; the search lets the outer 3 to 4 Å of each crystal mix, which for a reactive metal can take up most or all of the contact, as that may be only 11 Å thick", "the search is short and can miss the lowest arrangement, and the barriers have no image lowering or band bending", "the k-mesh is shifted to leave out the zone's centre, so states at a band's very edge aren't sampled; a negative barrier means that the Fermi level lies in the band, and its size is rough", "VASP supplied the band edges' small steps from the k-mesh to the true extrema, and the spin–orbit shift"], "caution": "Some of these results are doubtful; see the notes after them.", "electron_barrier_eV": 1.63, "hole_barrier_eV": 0.78, "hse06_band_gap_eV": 2.41, "interface_energy_J_per_m2": 0.6, "interface_energy_with_no_reservoir_J_per_m2": 0.79, "values_are": "means over the cells", "cells_without_a_result": 0, "barrier_standard_error_eV": 0.07, "barrier_standard_error_is": "from the 0.14 eV by which such a contact's cells usually scatter", "chemical_potentials_against_the_elements_eV": {"Be": -0.47, "Te": -0.47, "Sn": 0.0}, "cells": [{"contact_face": "(110)", "contact_strains_percent": [1.5, -3.8], "area_angstrom2": 90.6, "formula": "Be45Sn57Te53", "electron_barrier_eV": 1.57, "hole_barrier_eV": 0.84, "interface_energy_J_per_m2": 0.47, "rough_electron_barriers_at_the_semiconductors_upper_and_lower_faces_from_the_field_in_its_middle_eV": [1.64, 1.49], "k_mesh": [4, 2, 1], "largest_force_eV_per_angstrom": 0.104, "relaxation_settled": true, "thickest_mixed_layer_angstrom": 1.6, "contact_atoms": 57, "contact_atoms_over_3.6_angstrom_from_the_semiconductors": 47, "structure_from_the_learned_potential": {"lattice_angstrom": [[-8.005, 0.0, 0.0], [-4.002, -11.32, 0.0], [-4.107, -4.882, 45.44]], "species": ["Sn", "Sn", "Sn", "Sn", "Sn", "Sn", "Sn", "Sn", "Sn", "Sn", "Sn", "Sn", "Sn", "Sn", "Te", "Te", "Te", "Te", "Te", "Te", "Te", "Te", "Be", "Be", "Be", "Be", "Be", "Be", "Be", "Be", "Te", "Te", "Te", "Te", "Te", "Te", "Te", "Te", "Be", "Be", "Be", "Be", "Te", "Te", "Te", "Te", "Be", "Be", "Be", "Be", "Te", "Te", "Te", "Te", "Be", "Be", "Be", "Be", "Te", "Te", "Te", "Te", "Be", "Be", "Be", "Be", "Te", "Te", "Te", "Te", "Be", "Be", "Be", "Be", "Te", "Te", "Te", "Te", "Be", "Be", "Be", "Be", "Te", "Te", "Te", "Te", "Be", "Be", "Be", "Be", "Te", "Te", "Te", "Te", "Be", "Be", "Be", "Be", "Be", "Te", "Be", "Te", "Be", "Be", "Te", "Te", "Te", "Be", "Te", "Te", "Te", "Sn", "Sn", "Sn", "Te", "Sn", "Sn", "Sn", "Sn", "Sn", "Sn", "Sn", "Sn", "Sn", "Sn", "Sn", "Sn", "Sn", "Sn", "Sn", "Sn", "Sn", "Sn", "Sn", "Sn", "Sn", "Sn", "Sn", "Sn", "Sn", "Sn", "Sn", "Sn", "Sn", "Sn", "Sn", "Sn", "Sn", "Sn", "Sn", "Sn", "Sn", "Sn", "Sn", "Sn"], "cartesian_positions_angstrom": [[-9.484, -8.596, -17.455], [-4.425, 0.123, -16.667], [-5.453, -9.352, -17.402], [-9.394, -1.682, -17.306], [-5.145, -6.52, -16.938], [-5.48, -2.527, -17.35], [-9.22, -4.559, -17.004], [-10.552, -6.694, -15.568], [-1.935, 0.223, -15.125], [-6.638, -4.454, -15.513], [-1.978, -3.113, -12.687], [-10.028, -8.605, -12.806], [-6.018, -8.653, -12.651], [-5.927, -3.082, -12.611], [-3.948, -1.028, -12.253], [-4.034, -6.616, -12.204], [-8.014, -6.609, -12.278], [-7.956, -1.097, -12.247], [-2.002, -4.242, -9.95], [-5.986, -9.921, -9.977], [-9.996, -9.885, -10.024], [-6.005, -4.272, -9.913], [-4.007, -0.002, -10.018], [-3.997, -5.674, -9.954], [-8.021, -5.682, -10.0], [-7.966, -0.017, -10.029], [-2.0, -2.799, -7.979], [-5.997, -8.479, -7.991], [-10.0, -8.502, -8.009], [-6.006, -2.795, -7.97], [-8.004, -1.405, -8.018], [-8.004, -7.093, -8.014], [-3.991, -7.095, -7.997], [-4.003, -1.408, -8.02], [-10.006, -9.905, -6.004], [-6.004, -9.905, -6.004], [-6.004, -4.245, -6.004], [-2.001, -4.245, -6.004], [-8.005, -5.66, -6.004], [-4.002, -5.66, -6.004], [-4.002, 0.0, -6.004], [-8.005, 0.0, -6.004], [-8.005, -7.075, -4.002], [-4.002, -7.075, -4.002], [-4.002, -1.415, -4.002], [-8.005, -1.415, -4.002], [-6.004, -2.83, -4.002], [-2.001, -2.83, -4.002], [-6.004, -8.49, -4.002], [-10.006, -8.49, -4.002], [-6.004, -4.245, -2.001], [-2.001, -4.245, -2.001], [-6.004, -9.905, -2.001], [-10.006, -9.905, -2.001], [-4.002, 0.0, -2.001], [-8.005, 0.0, -2.001], [-4.002, -5.66, -2.001], [-8.005, -5.66, -2.001], [-4.002, -1.415, 0.0], [-8.005, -1.415, 0.0], [-4.002, -7.075, 0.0], [-8.005, -7.075, 0.0], [-6.004, -8.49, 0.0], [-10.006, -8.49, 0.0], [-2.001, -2.83, 0.0], [-6.004, -2.83, 0.0], [-6.004, -9.905, 2.001], [-10.006, -9.905, 2.001], [-2.001, -4.245, 2.001], [-6.004, -4.245, 2.001], [-4.002, -5.66, 2.001], [-8.005, -5.66, 2.001], [0.0, 0.0, 2.001], [-4.002, 0.0, 2.001], [-4.002, -7.075, 4.002], [-8.005, -7.075, 4.002], [-8.005, -1.415, 4.002], [-4.002, -1.415, 4.002], [-2.001, -2.83, 4.002], [-6.004, -2.83, 4.002], [-10.006, -8.49, 4.002], [-6.004, -8.49, 4.002], [-2.001, -4.245, 6.004], [-6.004, -4.245, 6.004], [-10.006, -9.905, 6.004], [-6.004, -9.905, 6.004], [0.0, 0.0, 6.004], [-4.002, 0.0, 6.004], [-8.005, -5.66, 6.004], [-4.002, -5.66, 6.004], [-8.01, -1.434, 7.996], [-4.006, -1.44, 7.994], [-4.012, -7.06, 8.025], [-8.001, -7.063, 8.024], [-10.009, -8.442, 7.969], [-6.008, -8.462, 7.986], [-2.006, -2.835, 8.002], [-6.01, -2.852, 8.019], [-8.033, 0.029, 9.937], [-10.005, -9.929, 9.889], [-3.986, -0.014, 9.963], [-6.017, -9.888, 9.965], [-4.009, -5.657, 10.033], [-8.015, -5.683, 10.049], [-2.001, -4.262, 9.999], [-6.013, -4.233, 10.063], [-7.896, -1.174, 12.046], [-5.957, -2.7, 11.996], [-4.076, -1.174, 12.094], [-4.021, -6.728, 12.273], [-8.04, -6.734, 12.298], [-10.054, -8.741, 12.583], [-6.021, -8.761, 12.737], [-1.987, -3.055, 12.774], [-6.321, -3.647, 14.239], [-11.393, -10.686, 14.621], [-5.202, -1.253, 15.355], [-5.5, -6.202, 15.538], [-2.239, -1.426, 15.779], [-9.62, -8.136, 15.987], [-6.763, -1.623, 17.853], [-3.182, -6.148, 17.387], [-7.101, -8.034, 17.508], [-2.616, -3.371, 17.918], [-6.648, -10.898, 17.994], [-10.748, -9.888, 18.024], [-6.655, -4.814, 17.961], [-0.956, -1.571, 19.825], [-4.861, -0.053, 19.857], [-4.844, -9.602, 20.005], [-8.855, -4.915, 19.878], [-4.855, -3.153, 19.8], [-8.957, -8.015, 19.852], [-4.91, -6.555, 19.792], [-3.007, -1.591, 22.057], [-7.042, 0.002, 21.967], [-7.138, -9.648, 21.942], [-3.096, -4.872, 21.858], [-7.094, -3.184, 21.87], [-3.001, -8.033, 22.068], [-6.998, -6.546, 22.035], [-1.188, -3.204, 24.033], [-5.119, -1.57, 24.171], [-1.218, 0.13, 24.043], [-9.184, -6.408, 24.059], [-5.303, -4.758, 23.888], [-9.247, -9.677, 24.08], [-5.151, -8.059, 24.163], [-3.422, -3.329, 26.064], [-7.466, -1.568, 26.068], [-3.308, 0.182, 26.265], [-3.418, -6.349, 26.066], [-7.332, -4.853, 26.038], [-11.23, -9.878, 26.405], [-7.41, -8.078, 26.216]]}, "structure_relaxed_in_r2scan": {"lattice_angstrom": [[-8.005, 0.0, 0.0], [-4.002, -11.32, 0.0], [-4.201, -4.85, 45.483]], "species": ["Sn", "Sn", "Sn", "Sn", "Sn", "Sn", "Sn", "Sn", "Sn", "Sn", "Sn", "Sn", "Sn", "Sn", "Te", "Te", "Te", "Te", "Te", "Te", "Te", "Te", "Be", "Be", "Be", "Be", "Be", "Be", "Be", "Be", "Te", "Te", "Te", "Te", "Te", "Te", "Te", "Te", "Be", "Be", "Be", "Be", "Te", "Te", "Te", "Te", "Be", "Be", "Be", "Be", "Te", "Te", "Te", "Te", "Be", "Be", "Be", "Be", "Te", "Te", "Te", "Te", "Be", "Be", "Be", "Be", "Te", "Te", "Te", "Te", "Be", "Be", "Be", "Be", "Te", "Te", "Te", "Te", "Be", "Be", "Be", "Be", "Te", "Te", "Te", "Te", "Be", "Be", "Be", "Be", "Te", "Te", "Te", "Te", "Be", "Be", "Be", "Be", "Be", "Te", "Be", "Te", "Be", "Be", "Te", "Te", "Te", "Be", "Te", "Te", "Te", "Sn", "Sn", "Sn", "Te", "Sn", "Sn", "Sn", "Sn", "Sn", "Sn", "Sn", "Sn", "Sn", "Sn", "Sn", "Sn", "Sn", "Sn", "Sn", "Sn", "Sn", "Sn", "Sn", "Sn", "Sn", "Sn", "Sn", "Sn", "Sn", "Sn", "Sn", "Sn", "Sn", "Sn", "Sn", "Sn", "Sn", "Sn", "Sn", "Sn", "Sn", "Sn", "Sn", "Sn"], "cartesian_positions_angstrom": [[-9.482, -8.552, -17.465], [-4.45, 0.15, -16.702], [-5.441, -9.33, -17.468], [-9.343, -1.734, -17.311], [-5.098, -6.497, -16.948], [-5.478, -2.516, -17.357], [-9.233, -4.62, -17.062], [-10.539, -6.692, -15.513], [-1.943, 0.24, -15.198], [-6.657, -4.45, -15.539], [-1.99, -3.081, -12.698], [-10.052, -8.565, -12.855], [-6.039, -8.666, -12.644], [-5.932, -3.087, -12.616], [-3.966, -1.024, -12.242], [-4.067, -6.63, -12.179], [-8.021, -6.614, -12.26], [-7.958, -1.092, -12.238], [-2.011, -4.245, -9.953], [-5.991, -9.928, -9.962], [-9.998, -9.886, -10.016], [-6.015, -4.273, -9.898], [-4.014, -0.001, -10.015], [-4.009, -5.673, -9.948], [-8.026, -5.681, -9.996], [-7.964, -0.016, -10.025], [-2.002, -2.803, -7.987], [-6.0, -8.48, -7.993], [-10.002, -8.508, -8.009], [-6.008, -2.799, -7.97], [-8.005, -1.404, -8.01], [-8.01, -7.09, -8.007], [-3.993, -7.094, -7.986], [-4.004, -1.406, -8.011], [-10.006, -9.905, -6.004], [-6.004, -9.905, -6.004], [-6.004, -4.245, -6.004], [-2.001, -4.245, -6.004], [-8.005, -5.66, -6.004], [-4.002, -5.66, -6.004], [-4.002, 0.0, -6.004], [-8.005, 0.0, -6.004], [-8.005, -7.075, -4.002], [-4.002, -7.075, -4.002], [-4.002, -1.415, -4.002], [-8.005, -1.415, -4.002], [-6.004, -2.83, -4.002], [-2.001, -2.83, -4.002], [-6.004, -8.49, -4.002], [-10.006, -8.49, -4.002], [-6.004, -4.245, -2.001], [-2.001, -4.245, -2.001], [-6.004, -9.905, -2.001], [-10.006, -9.905, -2.001], [-4.002, 0.0, -2.001], [-8.005, 0.0, -2.001], [-4.002, -5.66, -2.001], [-8.005, -5.66, -2.001], [-4.002, -1.415, 0.0], [-8.005, -1.415, 0.0], [-4.002, -7.075, 0.0], [-8.005, -7.075, 0.0], [-6.004, -8.49, 0.0], [-10.006, -8.49, 0.0], [-2.001, -2.83, 0.0], [-6.004, -2.83, 0.0], [-6.004, -9.905, 2.001], [-10.006, -9.905, 2.001], [-2.001, -4.245, 2.001], [-6.004, -4.245, 2.001], [-4.002, -5.66, 2.001], [-8.005, -5.66, 2.001], [0.0, 0.0, 2.001], [-4.002, 0.0, 2.001], [-4.002, -7.075, 4.002], [-8.005, -7.075, 4.002], [-8.005, -1.415, 4.002], [-4.002, -1.415, 4.002], [-2.001, -2.83, 4.002], [-6.004, -2.83, 4.002], [-10.006, -8.49, 4.002], [-6.004, -8.49, 4.002], [-2.001, -4.245, 6.004], [-6.004, -4.245, 6.004], [-10.006, -9.905, 6.004], [-6.004, -9.905, 6.004], [0.0, 0.0, 6.004], [-4.002, 0.0, 6.004], [-8.005, -5.66, 6.004], [-4.002, -5.66, 6.004], [-8.011, -1.434, 7.99], [-4.002, -1.44, 7.982], [-4.009, -7.057, 8.017], [-7.998, -7.056, 8.018], [-10.005, -8.444, 7.968], [-6.004, -8.461, 7.988], [-2.004, -2.84, 8.007], [-6.008, -2.85, 8.022], [-8.025, 0.025, 9.937], [-9.997, -9.934, 9.876], [-3.975, -0.017, 9.948], [-6.008, -9.892, 9.954], [-4.01, -5.664, 10.035], [-8.015, -5.682, 10.05], [-2.002, -4.266, 9.999], [-6.012, -4.231, 10.057], [-7.887, -1.188, 12.036], [-5.948, -2.711, 12.0], [-4.076, -1.174, 12.062], [-4.023, -6.747, 12.259], [-8.033, -6.741, 12.294], [-10.044, -8.758, 12.593], [-6.022, -8.775, 12.741], [-1.992, -3.045, 12.793], [-6.307, -3.667, 14.229], [-11.416, -10.72, 14.604], [-5.211, -1.264, 15.356], [-5.504, -6.218, 15.568], [-2.241, -1.433, 15.756], [-9.629, -8.2, 15.943], [-6.656, -1.558, 17.889], [-3.167, -6.196, 17.359], [-7.119, -8.064, 17.473], [-2.56, -3.415, 17.906], [-6.624, -10.905, 17.959], [-10.678, -9.852, 18.102], [-6.614, -4.859, 17.998], [-0.978, -1.549, 19.694], [-4.774, -0.041, 19.88], [-4.837, -9.615, 20.043], [-8.799, -4.934, 19.914], [-4.812, -3.14, 19.759], [-8.942, -8.012, 19.851], [-4.836, -6.555, 19.799], [-2.983, -1.652, 22.105], [-7.044, -0.023, 21.973], [-7.159, -9.542, 21.955], [-3.133, -4.883, 21.849], [-7.187, -3.1, 21.801], [-2.957, -8.022, 22.137], [-6.929, -6.549, 22.095], [-1.126, -3.25, 24.074], [-5.122, -1.583, 24.18], [-1.28, 0.195, 24.0], [-9.187, -6.362, 24.07], [-5.381, -4.689, 23.834], [-9.255, -9.754, 24.094], [-5.125, -8.088, 24.201], [-3.458, -3.323, 26.094], [-7.57, -1.522, 26.082], [-3.337, 0.226, 26.304], [-3.488, -6.318, 26.092], [-7.291, -4.852, 26.168], [-11.276, -9.857, 26.432], [-7.518, -8.008, 26.236]]}}, {"contact_face": "(100)", "contact_strains_percent": [2.6, -1.8], "area_angstrom2": 113.3, "formula": "Be61Sn61Te66", "electron_barrier_eV": 1.59, "hole_barrier_eV": 0.82, "interface_energy_J_per_m2": 0.6, "rough_electron_barriers_at_the_semiconductors_upper_and_lower_faces_from_the_field_in_its_middle_eV": [1.66, 1.52], "k_mesh": [4, 2, 1], "largest_force_eV_per_angstrom": 0.075, "relaxation_settled": true, "thickest_mixed_layer_angstrom": 1.9, "contact_atoms": 61, "contact_atoms_over_3.6_angstrom_from_the_semiconductors": 45, "structure_from_the_learned_potential": {"lattice_angstrom": [[-8.005, 5.66, 0.0], [-4.002, -11.32, 0.0], [0.654, -1.259, 42.471]], "species": ["Sn", "Sn", "Sn", "Sn", "Sn", "Sn", "Sn", "Sn", "Sn", "Sn", "Sn", "Sn", "Sn", "Sn", "Sn", "Sn", "Sn", "Sn", "Sn", "Sn", "Sn", "Sn", "Sn", "Sn", "Sn", "Te", "Be", "Te", "Be", "Te", "Te", "Be", "Te", "Te", "Te", "Te", "Be", "Be", "Te", "Be", "Be", "Te", "Be", "Be", "Be", "Be", "Be", "Be", "Te", "Te", "Te", "Te", "Te", "Te", "Te", "Te", "Te", "Te", "Be", "Be", "Be", "Be", "Be", "Te", "Te", "Te", "Te", "Te", "Be", "Be", "Be", "Be", "Be", "Te", "Te", "Te", "Te", "Te", "Be", "Be", "Be", "Be", "Be", "Te", "Te", "Te", "Te", "Te", "Be", "Be", "Be", "Be", "Be", "Te", "Te", "Te", "Te", "Te", "Be", "Be", "Be", "Be", "Be", "Te", "Te", "Te", "Te", "Te", "Be", "Be", "Be", "Be", "Be", "Te", "Te", "Te", "Te", "Te", "Be", "Be", "Be", "Be", "Be", "Te", "Te", "Te", "Te", "Te", "Be", "Be", "Be", "Be", "Be", "Be", "Be", "Be", "Be", "Te", "Be", "Te", "Te", "Te", "Te", "Be", "Te", "Be", "Te", "Te", "Be", "Te", "Te", "Sn", "Sn", "Sn", "Sn", "Sn", "Te", "Sn", "Sn", "Sn", "Sn", "Sn", "Sn", "Sn", "Sn", "Sn", "Sn", "Sn", "Sn", "Sn", "Sn", "Sn", "Sn", "Sn", "Sn", "Sn", "Sn", "Sn", "Sn", "Sn", "Sn", "Sn", "Sn", "Sn", "Sn", "Sn", "Sn", "Sn"], "cartesian_positions_angstrom": [[-6.748, -0.94, -18.069], [-3.393, -8.732, -18.688], [-1.643, -0.128, -18.044], [-3.77, 1.922, -17.404], [-6.334, -6.357, -17.752], [-4.712, -3.881, -18.005], [-2.239, -5.434, -18.278], [-7.763, 1.871, -18.008], [-10.73, -6.026, -18.348], [-8.456, -3.398, -18.297], [-2.296, -2.604, -16.644], [-9.654, -1.432, -15.949], [-6.121, 3.521, -16.019], [-4.884, -8.354, -16.061], [-5.247, -1.816, -15.786], [-3.403, 0.264, -14.635], [-8.312, -5.188, -15.91], [-8.412, 5.312, -14.871], [-4.088, -5.746, -14.604], [-7.474, 0.112, -14.572], [-10.392, -3.857, -14.356], [-6.29, -3.977, -14.173], [-1.866, -3.939, -14.147], [-5.912, 2.48, -12.77], [-6.042, -8.788, -12.671], [-7.991, -6.694, -12.273], [-9.985, -2.805, -12.07], [-4.022, -1.388, -12.019], [-2.048, -2.783, -11.949], [-8.101, 4.303, -12.038], [-7.988, -1.392, -12.01], [-6.024, -2.817, -11.983], [-3.878, -6.966, -11.956], [-9.995, -4.232, -10.065], [-1.988, -4.232, -9.994], [-6.011, -4.232, -9.998], [-7.999, -5.675, -10.041], [-4.008, -0.052, -9.974], [-5.98, 1.38, -9.973], [-7.998, 0.008, -9.988], [-7.978, 5.68, -9.989], [-2.013, 1.368, -9.952], [-4.006, -5.592, -9.93], [-10.002, -2.842, -8.014], [-1.99, -2.825, -7.984], [-6.012, -2.831, -7.985], [-5.992, 2.837, -7.997], [-6.012, -8.47, -7.987], [-8.006, -7.07, -8.036], [-3.999, -7.083, -8.007], [-8.01, -1.418, -8.007], [-7.988, 4.246, -8.014], [-4.001, -1.439, -7.984], [-6.004, -4.245, -6.004], [-6.004, 1.415, -6.004], [-2.001, -4.245, -6.004], [-6.004, -9.905, -6.004], [-10.006, -4.245, -6.004], [-4.002, 0.0, -6.004], [-8.005, -5.66, -6.004], [0.0, 0.0, -6.004], [-4.002, -5.66, -6.004], [-8.005, 0.0, -6.004], [-4.002, -1.415, -4.002], [-8.005, -7.075, -4.002], [-8.005, 4.245, -4.002], [-4.002, -7.075, -4.002], [-8.005, -1.415, -4.002], [-6.004, -8.49, -4.002], [-6.004, -2.83, -4.002], [-10.006, -2.83, -4.002], [-2.001, -2.83, -4.002], [-6.004, 2.83, -4.002], [-6.004, -9.905, -2.001], [-6.004, -4.245, -2.001], [-10.006, -4.245, -2.001], [-2.001, -4.245, -2.001], [-6.004, 1.415, -2.001], [-4.002, -5.66, -2.001], [-4.002, 0.0, -2.001], [-8.005, 0.0, -2.001], [-4.002, -11.32, -2.001], [-8.005, -5.66, -2.001], [-4.002, -7.075, 0.0], [-4.002, -1.415, 0.0], [-8.005, -1.415, 0.0], [-8.005, 4.245, 0.0], [-8.005, -7.075, 0.0], [-2.001, -2.83, 0.0], [-6.004, -8.49, 0.0], [-6.004, 2.83, 0.0], [-10.006, -2.83, 0.0], [-6.004, -2.83, 0.0], [-2.001, -4.245, 2.001], [-6.004, -9.905, 2.001], [-6.004, 1.415, 2.001], [-10.006, -4.245, 2.001], [-6.004, -4.245, 2.001], [-4.002, -11.32, 2.001], [-4.002, -5.66, 2.001], [-8.005, -5.66, 2.001], [-8.005, 0.0, 2.001], [-4.002, 0.0, 2.001], [-8.005, 4.245, 4.002], [-4.002, -7.075, 4.002], [-8.005, -7.075, 4.002], [-8.005, -1.415, 4.002], [-4.002, -1.415, 4.002], [-10.006, -2.83, 4.002], [-2.001, -2.83, 4.002], [-6.004, -2.83, 4.002], [-6.004, 2.83, 4.002], [-6.004, -8.49, 4.002], [-10.006, -4.245, 6.004], [-2.001, -4.245, 6.004], [-6.004, -4.245, 6.004], [-6.004, 1.415, 6.004], [-6.004, -9.905, 6.004], [-8.005, 0.0, 6.004], [-4.002, -11.32, 6.004], [-4.002, 0.0, 6.004], [-8.005, -5.66, 6.004], [-4.002, -5.66, 6.004], [-4.014, -7.098, 7.989], [-7.998, -7.082, 8.006], [-7.999, -1.428, 8.008], [-8.01, 4.255, 8.014], [-4.008, -1.398, 8.026], [-2.008, -2.781, 7.958], [-10.002, -2.826, 7.999], [-6.003, 2.839, 7.992], [-6.0, -2.836, 8.007], [-6.02, -8.512, 8.022], [-4.021, -5.64, 9.929], [-8.044, 5.666, 10.016], [-7.987, -0.03, 10.008], [-7.984, -5.725, 10.046], [-1.999, -4.297, 9.875], [-4.005, 0.021, 10.034], [-9.99, -4.306, 9.963], [-6.014, 1.442, 9.994], [-2.009, 1.448, 10.083], [-6.017, -4.224, 10.032], [-5.984, 2.962, 11.906], [-4.047, -6.966, 11.978], [-6.052, -2.683, 11.946], [-7.886, 4.451, 12.151], [-8.013, -6.974, 12.147], [-6.067, -8.416, 12.083], [-4.153, -1.181, 12.169], [-7.91, -1.146, 12.169], [-2.065, -3.026, 12.461], [-9.9, -3.161, 12.69], [-6.158, 1.766, 14.1], [-3.422, -5.08, 14.2], [-6.037, -3.883, 14.25], [-5.707, -9.285, 14.379], [-7.858, 5.627, 15.505], [-9.34, -7.31, 15.794], [-3.996, 0.837, 15.658], [-6.718, -6.14, 16.039], [-9.898, -1.323, 15.823], [-1.788, -2.192, 16.056], [-4.819, -1.986, 16.071], [-8.044, 0.853, 16.055], [-11.58, -4.524, 18.283], [-9.362, -2.626, 18.586], [-10.024, -7.112, 18.638], [-7.291, -4.649, 18.523], [-6.295, -0.205, 18.344], [-5.472, -7.911, 18.115], [-4.687, -3.188, 18.722], [-2.585, -1.02, 18.887], [-3.942, 1.7, 18.439], [-8.326, 2.478, 18.528], [-3.165, -5.749, 18.285], [-6.767, -2.182, 20.811], [-6.614, -9.139, 22.351], [-4.271, -4.022, 21.79], [-4.302, -10.596, 21.192], [-9.425, 0.79, 20.694], [-9.091, -7.833, 21.414], [-10.002, -2.32, 21.56], [-6.527, 0.896, 21.579], [-7.195, -5.452, 21.359], [-4.234, -0.775, 22.594], [-4.755, -7.052, 20.838], [-9.68, 3.698, 21.606]]}, "structure_relaxed_in_r2scan": {"lattice_angstrom": [[-8.005, 5.66, 0.0], [-4.002, -11.32, 0.0], [0.606, -1.275, 42.554]], "species": ["Sn", "Sn", "Sn", "Sn", "Sn", "Sn", "Sn", "Sn", "Sn", "Sn", "Sn", "Sn", "Sn", "Sn", "Sn", "Sn", "Sn", "Sn", "Sn", "Sn", "Sn", "Sn", "Sn", "Sn", "Sn", "Te", "Be", "Te", "Be", "Te", "Te", "Be", "Te", "Te", "Te", "Te", "Be", "Be", "Te", "Be", "Be", "Te", "Be", "Be", "Be", "Be", "Be", "Be", "Te", "Te", "Te", "Te", "Te", "Te", "Te", "Te", "Te", "Te", "Be", "Be", "Be", "Be", "Be", "Te", "Te", "Te", "Te", "Te", "Be", "Be", "Be", "Be", "Be", "Te", "Te", "Te", "Te", "Te", "Be", "Be", "Be", "Be", "Be", "Te", "Te", "Te", "Te", "Te", "Be", "Be", "Be", "Be", "Be", "Te", "Te", "Te", "Te", "Te", "Be", "Be", "Be", "Be", "Be", "Te", "Te", "Te", "Te", "Te", "Be", "Be", "Be", "Be", "Be", "Te", "Te", "Te", "Te", "Te", "Be", "Be", "Be", "Be", "Be", "Te", "Te", "Te", "Te", "Te", "Be", "Be", "Be", "Be", "Be", "Be", "Be", "Be", "Be", "Te", "Be", "Te", "Te", "Te", "Te", "Be", "Te", "Be", "Te", "Te", "Be", "Te", "Te", "Sn", "Sn", "Sn", "Sn", "Sn", "Te", "Sn", "Sn", "Sn", "Sn", "Sn", "Sn", "Sn", "Sn", "Sn", "Sn", "Sn", "Sn", "Sn", "Sn", "Sn", "Sn", "Sn", "Sn", "Sn", "Sn", "Sn", "Sn", "Sn", "Sn", "Sn", "Sn", "Sn", "Sn", "Sn", "Sn", "Sn"], "cartesian_positions_angstrom": [[-6.644, -0.844, -18.08], [-3.375, -8.529, -18.662], [-1.68, -0.13, -18.081], [-3.747, 1.933, -17.288], [-6.412, -6.443, -17.808], [-4.722, -3.903, -18.028], [-2.256, -5.474, -18.274], [-7.746, 1.888, -17.875], [-10.782, -5.847, -18.344], [-8.424, -3.259, -18.298], [-2.261, -2.624, -16.645], [-9.636, -1.551, -15.897], [-6.114, 3.664, -16.023], [-4.91, -8.346, -15.989], [-5.18, -1.819, -15.805], [-3.467, 0.295, -14.497], [-8.279, -5.096, -15.961], [-8.452, 5.337, -14.791], [-4.103, -5.76, -14.669], [-7.463, 0.078, -14.593], [-10.345, -3.93, -14.268], [-6.281, -3.957, -14.18], [-1.85, -3.965, -14.146], [-5.882, 2.44, -12.871], [-6.052, -8.777, -12.7], [-8.002, -6.689, -12.295], [-9.979, -2.803, -12.036], [-4.032, -1.42, -11.978], [-2.059, -2.808, -11.943], [-8.101, 4.256, -12.018], [-7.999, -1.384, -11.988], [-6.05, -2.819, -11.972], [-3.878, -6.958, -11.977], [-10.004, -4.236, -10.039], [-1.992, -4.238, -9.981], [-6.018, -4.238, -9.997], [-8.008, -5.679, -10.052], [-4.022, -0.048, -9.961], [-5.986, 1.385, -9.987], [-7.995, 0.011, -9.983], [-7.992, 5.672, -9.996], [-2.024, 1.364, -9.962], [-4.007, -5.599, -9.946], [-10.005, -2.838, -8.014], [-1.992, -2.824, -7.99], [-6.013, -2.835, -7.993], [-5.994, 2.831, -8.01], [-6.011, -8.477, -8.001], [-8.007, -7.07, -8.033], [-4.004, -7.08, -8.006], [-8.01, -1.422, -7.999], [-7.992, 4.244, -8.008], [-4.005, -1.441, -7.974], [-6.004, -4.245, -6.004], [-6.004, 1.415, -6.004], [-2.001, -4.245, -6.004], [-6.004, -9.905, -6.004], [-10.006, -4.245, -6.004], [-4.002, 0.0, -6.004], [-8.005, -5.66, -6.004], [0.0, 0.0, -6.004], [-4.002, -5.66, -6.004], [-8.005, 0.0, -6.004], [-4.002, -1.415, -4.002], [-8.005, -7.075, -4.002], [-8.005, 4.245, -4.002], [-4.002, -7.075, -4.002], [-8.005, -1.415, -4.002], [-6.004, -8.49, -4.002], [-6.004, -2.83, -4.002], [-10.006, -2.83, -4.002], [-2.001, -2.83, -4.002], [-6.004, 2.83, -4.002], [-6.004, -9.905, -2.001], [-6.004, -4.245, -2.001], [-10.006, -4.245, -2.001], [-2.001, -4.245, -2.001], [-6.004, 1.415, -2.001], [-4.002, -5.66, -2.001], [-4.002, 0.0, -2.001], [-8.005, 0.0, -2.001], [-4.002, -11.32, -2.001], [-8.005, -5.66, -2.001], [-4.002, -7.075, 0.0], [-4.002, -1.415, 0.0], [-8.005, -1.415, 0.0], [-8.005, 4.245, 0.0], [-8.005, -7.075, 0.0], [-2.001, -2.83, 0.0], [-6.004, -8.49, 0.0], [-6.004, 2.83, 0.0], [-10.006, -2.83, 0.0], [-6.004, -2.83, 0.0], [-2.001, -4.245, 2.001], [-6.004, -9.905, 2.001], [-6.004, 1.415, 2.001], [-10.006, -4.245, 2.001], [-6.004, -4.245, 2.001], [-4.002, -11.32, 2.001], [-4.002, -5.66, 2.001], [-8.005, -5.66, 2.001], [-8.005, 0.0, 2.001], [-4.002, 0.0, 2.001], [-8.005, 4.245, 4.002], [-4.002, -7.075, 4.002], [-8.005, -7.075, 4.002], [-8.005, -1.415, 4.002], [-4.002, -1.415, 4.002], [-10.006, -2.83, 4.002], [-2.001, -2.83, 4.002], [-6.004, -2.83, 4.002], [-6.004, 2.83, 4.002], [-6.004, -8.49, 4.002], [-10.006, -4.245, 6.004], [-2.001, -4.245, 6.004], [-6.004, -4.245, 6.004], [-6.004, 1.415, 6.004], [-6.004, -9.905, 6.004], [-8.005, 0.0, 6.004], [-4.002, -11.32, 6.004], [-4.002, 0.0, 6.004], [-8.005, -5.66, 6.004], [-4.002, -5.66, 6.004], [-4.022, -7.097, 7.989], [-8.001, -7.085, 7.998], [-8.002, -1.436, 7.996], [-8.014, 4.248, 8.001], [-4.014, -1.401, 8.018], [-2.013, -2.784, 7.958], [-10.01, -2.831, 8.007], [-6.005, 2.833, 7.997], [-6.002, -2.841, 8.013], [-6.023, -8.513, 8.024], [-4.031, -5.656, 9.946], [-8.05, 5.646, 10.009], [-7.995, -0.041, 9.992], [-8.001, -5.724, 10.034], [-2.007, -4.315, 9.856], [-4.013, 0.005, 10.034], [-10.009, -4.313, 9.962], [-6.02, 1.423, 9.99], [-2.016, 1.43, 10.066], [-6.029, -4.233, 10.035], [-5.998, 2.95, 11.887], [-4.061, -6.994, 11.991], [-6.065, -2.689, 11.941], [-7.904, 4.423, 12.127], [-8.023, -6.987, 12.114], [-6.084, -8.434, 12.066], [-4.155, -1.212, 12.163], [-7.926, -1.166, 12.145], [-2.062, -3.08, 12.454], [-9.902, -3.181, 12.726], [-6.12, 1.813, 14.099], [-3.448, -5.117, 14.239], [-6.04, -3.855, 14.267], [-5.69, -9.356, 14.373], [-7.929, 5.619, 15.646], [-9.388, -7.201, 15.741], [-3.998, 0.871, 15.689], [-6.78, -6.042, 16.076], [-9.784, -1.351, 15.726], [-1.828, -2.254, 16.074], [-4.866, -1.919, 16.089], [-7.995, 0.888, 16.038], [-11.55, -4.492, 18.312], [-9.328, -2.592, 18.475], [-9.862, -7.041, 18.642], [-7.304, -4.631, 18.568], [-6.34, -0.321, 18.344], [-5.544, -7.969, 17.991], [-4.633, -3.187, 18.774], [-2.533, -1.024, 18.847], [-3.977, 1.638, 18.503], [-8.177, 2.526, 18.456], [-3.092, -5.783, 18.314], [-6.698, -2.141, 20.933], [-6.767, -9.218, 22.369], [-4.256, -4.054, 21.794], [-4.248, -10.331, 21.227], [-9.313, 0.976, 20.669], [-9.177, -7.767, 21.499], [-9.956, -1.969, 21.423], [-6.552, 0.923, 21.812], [-7.214, -5.409, 21.426], [-4.122, -0.757, 22.64], [-4.809, -7.012, 20.714], [-9.525, 3.855, 21.562]]}}, {"contact_face": "(100)", "contact_strains_percent": [0.5, -3.8], "area_angstrom2": 90.6, "formula": "Be52Sn45Te53", "electron_barrier_eV": 1.55, "hole_barrier_eV": 0.86, "interface_energy_J_per_m2": 0.74, "k_mesh": [6, 2, 1], "largest_force_eV_per_angstrom": 0.078, "relaxation_settled": true, "thickest_mixed_layer_angstrom": 0.1, "contact_atoms": 45, "contact_atoms_over_3.6_angstrom_from_the_semiconductors": 29, "structure_from_the_learned_potential": {"lattice_angstrom": [[0.0, 5.66, 0.0], [-16.009, 0.0, 0.0], [5.787, 0.031, 40.888]], "species": ["Sn", "Sn", "Sn", "Sn", "Sn", "Sn", "Sn", "Te", "Be", "Be", "Be", "Be", "Te", "Te", "Te", "Te", "Te", "Te", "Te", "Te", "Be", "Be", "Be", "Be", "Be", "Be", "Be", "Be", "Te", "Te", "Te", "Te", "Te", "Te", "Te", "Te", "Be", "Be", "Be", "Be", "Te", "Te", "Te", "Te", "Be", "Be", "Be", "Be", "Te", "Te", "Te", "Te", "Be", "Be", "Be", "Be", "Te", "Te", "Te", "Te", "Be", "Be", "Be", "Be", "Te", "Te", "Te", "Te", "Be", "Be", "Be", "Be", "Te", "Te", "Te", "Te", "Be", "Be", "Be", "Be", "Te", "Te", "Te", "Te", "Be", "Be", "Be", "Be", "Te", "Te", "Te", "Te", "Be", "Be", "Be", "Be", "Be", "Be", "Te", "Be", "Be", "Te", "Te", "Te", "Te", "Te", "Be", "Te", "Be", "Te", "Be", "Be", "Sn", "Sn", "Sn", "Sn", "Sn", "Sn", "Sn", "Sn", "Sn", "Sn", "Sn", "Sn", "Sn", "Sn", "Sn", "Sn", "Sn", "Sn", "Sn", "Sn", "Sn", "Sn", "Sn", "Sn", "Sn", "Sn", "Sn", "Sn", "Sn", "Sn", "Sn", "Sn", "Sn", "Sn", "Sn", "Sn", "Sn", "Sn"], "cartesian_positions_angstrom": [[-11.542, 5.115, -14.552], [-8.327, 5.05, -14.69], [-10.031, 2.073, -14.332], [-15.601, 5.622, -14.462], [-4.245, 5.73, -14.833], [-6.715, 1.891, -14.449], [-13.388, 1.805, -14.212], [-1.881, 1.716, -14.248], [-10.005, 2.855, -11.895], [-13.906, 2.846, -11.982], [-6.092, 2.861, -12.088], [-2.016, 2.79, -12.071], [-11.963, 4.26, -11.786], [-8.048, 4.263, -11.85], [0.036, 4.163, -11.97], [-4.029, 4.202, -12.14], [-9.991, 1.415, -9.953], [-14.012, 1.41, -10.006], [-5.986, 1.411, -10.086], [-2.009, 1.384, -10.063], [-11.995, 5.721, -9.875], [-7.989, 5.706, -9.916], [0.002, 5.658, -10.005], [-4.012, 5.614, -10.094], [-9.993, 2.85, -7.972], [-14.026, 2.829, -7.993], [-5.978, 2.81, -8.03], [-2.017, 2.808, -8.026], [-12.014, 4.233, -7.965], [-7.978, 4.236, -7.98], [-16.023, 4.238, -8.014], [-3.999, 4.249, -8.046], [-14.008, 1.415, -6.004], [-10.006, 1.415, -6.004], [-6.004, 1.415, -6.004], [-2.001, 1.415, -6.004], [-12.007, 0.0, -6.004], [-8.005, 0.0, -6.004], [-4.002, 0.0, -6.004], [0.0, 0.0, -6.004], [-12.007, 4.245, -4.002], [-8.005, 4.245, -4.002], [-4.002, 4.245, -4.002], [0.0, 4.245, -4.002], [-10.006, 2.83, -4.002], [-6.004, 2.83, -4.002], [-2.001, 2.83, -4.002], [-14.008, 2.83, -4.002], [-10.006, 1.415, -2.001], [-6.004, 1.415, -2.001], [-2.001, 1.415, -2.001], [-14.008, 1.415, -2.001], [-8.005, 0.0, -2.001], [-4.002, 0.0, -2.001], [0.0, 0.0, -2.001], [-12.007, 0.0, -2.001], [-8.005, 4.245, 0.0], [-4.002, 4.245, 0.0], [0.0, 4.245, 0.0], [-12.007, 4.245, 0.0], [-6.004, 2.83, 0.0], [-2.001, 2.83, 0.0], [-14.008, 2.83, 0.0], [-10.006, 2.83, 0.0], [-6.004, 1.415, 2.001], [-2.001, 1.415, 2.001], [-14.008, 1.415, 2.001], [-10.006, 1.415, 2.001], [-4.002, 0.0, 2.001], [0.0, 0.0, 2.001], [-12.007, 0.0, 2.001], [-8.005, 0.0, 2.001], [-4.002, 4.245, 4.002], [0.0, 4.245, 4.002], [-12.007, 4.245, 4.002], [-8.005, 4.245, 4.002], [-2.001, 2.83, 4.002], [-14.008, 2.83, 4.002], [-10.006, 2.83, 4.002], [-6.004, 2.83, 4.002], [-2.001, 1.415, 6.004], [-14.008, 1.415, 6.004], [-10.006, 1.415, 6.004], [-6.004, 1.415, 6.004], [0.0, 0.0, 6.004], [-12.007, 0.0, 6.004], [-8.005, 0.0, 6.004], [-4.002, 0.0, 6.004], [-0.013, 4.222, 7.944], [-11.982, 4.233, 7.983], [-4.034, 4.244, 8.02], [-7.999, 4.249, 8.056], [-13.995, 2.848, 7.962], [-2.039, 2.835, 7.985], [-9.98, 2.809, 8.026], [-6.023, 2.795, 8.054], [-0.014, 5.737, 9.821], [-11.995, 5.684, 9.934], [-14.0, 1.396, 9.923], [-4.024, 5.659, 10.017], [-8.015, 5.624, 10.109], [-2.027, 1.409, 9.986], [-9.998, 1.412, 10.079], [-6.024, 1.408, 10.145], [-16.002, 4.261, 11.696], [-12.071, 4.207, 11.864], [-14.059, 2.849, 11.835], [-3.957, 4.169, 11.984], [-1.921, 2.846, 11.953], [-8.046, 4.223, 12.16], [-10.069, 2.842, 12.096], [-6.02, 2.861, 12.188], [-1.425, 1.846, 14.213], [-14.336, 2.08, 14.207], [-15.687, 5.044, 14.465], [-10.425, 1.686, 14.311], [-12.533, 5.356, 14.511], [-5.866, 1.738, 14.458], [-3.612, 5.641, 14.47], [-8.134, 5.639, 14.897], [-16.242, 4.851, 17.41], [-3.449, 4.756, 17.253], [-6.597, 4.813, 17.5], [-9.764, 4.896, 17.587], [-12.921, 4.804, 17.427], [-14.17, 2.025, 17.171], [-1.458, 2.058, 17.156], [-4.701, 2.011, 17.238], [-7.843, 2.046, 17.675], [-10.942, 2.122, 17.164], [-1.721, 2.013, 20.246], [-4.932, 2.013, 20.345], [-8.157, 2.012, 20.645], [-11.342, 2.029, 20.303], [-14.523, 2.001, 20.286], [-15.727, 4.828, 20.272], [-2.969, 4.848, 20.284], [-6.164, 4.845, 20.506], [-9.376, 4.852, 20.56], [-12.575, 4.862, 20.428], [-3.391, 4.88, 23.212], [-6.636, 4.865, 23.425], [-9.942, 4.696, 23.631], [-13.081, 4.744, 23.547], [-16.233, 4.828, 23.131], [-1.272, 2.024, 23.495], [-4.49, 2.073, 23.588], [-7.723, 2.065, 23.736], [-10.984, 1.904, 23.25], [-14.173, 1.975, 23.196]]}, "structure_relaxed_in_r2scan": {"lattice_angstrom": [[0.0, 5.66, 0.0], [-16.009, 0.0, 0.0], [5.741, 0.114, 40.779]], "species": ["Sn", "Sn", "Sn", "Sn", "Sn", "Sn", "Sn", "Te", "Be", "Be", "Be", "Be", "Te", "Te", "Te", "Te", "Te", "Te", "Te", "Te", "Be", "Be", "Be", "Be", "Be", "Be", "Be", "Be", "Te", "Te", "Te", "Te", "Te", "Te", "Te", "Te", "Be", "Be", "Be", "Be", "Te", "Te", "Te", "Te", "Be", "Be", "Be", "Be", "Te", "Te", "Te", "Te", "Be", "Be", "Be", "Be", "Te", "Te", "Te", "Te", "Be", "Be", "Be", "Be", "Te", "Te", "Te", "Te", "Be", "Be", "Be", "Be", "Te", "Te", "Te", "Te", "Be", "Be", "Be", "Be", "Te", "Te", "Te", "Te", "Be", "Be", "Be", "Be", "Te", "Te", "Te", "Te", "Be", "Be", "Be", "Be", "Be", "Be", "Te", "Be", "Be", "Te", "Te", "Te", "Te", "Te", "Be", "Te", "Be", "Te", "Be", "Be", "Sn", "Sn", "Sn", "Sn", "Sn", "Sn", "Sn", "Sn", "Sn", "Sn", "Sn", "Sn", "Sn", "Sn", "Sn", "Sn", "Sn", "Sn", "Sn", "Sn", "Sn", "Sn", "Sn", "Sn", "Sn", "Sn", "Sn", "Sn", "Sn", "Sn", "Sn", "Sn", "Sn", "Sn", "Sn", "Sn", "Sn", "Sn"], "cartesian_positions_angstrom": [[-11.558, 5.072, -14.555], [-8.397, 5.015, -14.711], [-10.02, 2.043, -14.26], [-15.608, 5.62, -14.445], [-4.289, 5.848, -15.093], [-6.772, 1.878, -14.455], [-13.365, 1.766, -14.168], [-1.836, 1.749, -14.283], [-10.012, 2.853, -11.84], [-13.895, 2.847, -11.95], [-6.092, 2.869, -12.086], [-2.023, 2.817, -12.088], [-11.955, 4.263, -11.76], [-8.066, 4.266, -11.854], [0.05, 4.166, -11.956], [-4.046, 4.223, -12.197], [-9.993, 1.413, -9.921], [-14.006, 1.414, -9.982], [-5.989, 1.417, -10.086], [-2.018, 1.387, -10.081], [-11.996, 5.723, -9.862], [-7.99, 5.71, -9.923], [0.004, 5.669, -10.008], [-4.019, 5.6, -10.13], [-9.991, 2.856, -7.967], [-14.028, 2.838, -7.991], [-5.976, 2.812, -8.039], [-2.02, 2.804, -8.046], [-12.012, 4.235, -7.951], [-7.978, 4.241, -7.98], [-16.028, 4.242, -8.012], [-4.0, 4.25, -8.049], [-14.008, 1.415, -6.004], [-10.006, 1.415, -6.004], [-6.004, 1.415, -6.004], [-2.001, 1.415, -6.004], [-12.007, 0.0, -6.004], [-8.005, 0.0, -6.004], [-4.002, 0.0, -6.004], [0.0, 0.0, -6.004], [-12.007, 4.245, -4.002], [-8.005, 4.245, -4.002], [-4.002, 4.245, -4.002], [0.0, 4.245, -4.002], [-10.006, 2.83, -4.002], [-6.004, 2.83, -4.002], [-2.001, 2.83, -4.002], [-14.008, 2.83, -4.002], [-10.006, 1.415, -2.001], [-6.004, 1.415, -2.001], [-2.001, 1.415, -2.001], [-14.008, 1.415, -2.001], [-8.005, 0.0, -2.001], [-4.002, 0.0, -2.001], [0.0, 0.0, -2.001], [-12.007, 0.0, -2.001], [-8.005, 4.245, 0.0], [-4.002, 4.245, 0.0], [0.0, 4.245, 0.0], [-12.007, 4.245, 0.0], [-6.004, 2.83, 0.0], [-2.001, 2.83, 0.0], [-14.008, 2.83, 0.0], [-10.006, 2.83, 0.0], [-6.004, 1.415, 2.001], [-2.001, 1.415, 2.001], [-14.008, 1.415, 2.001], [-10.006, 1.415, 2.001], [-4.002, 0.0, 2.001], [0.0, 0.0, 2.001], [-12.007, 0.0, 2.001], [-8.005, 0.0, 2.001], [-4.002, 4.245, 4.002], [0.0, 4.245, 4.002], [-12.007, 4.245, 4.002], [-8.005, 4.245, 4.002], [-2.001, 2.83, 4.002], [-14.008, 2.83, 4.002], [-10.006, 2.83, 4.002], [-6.004, 2.83, 4.002], [-2.001, 1.415, 6.004], [-14.008, 1.415, 6.004], [-10.006, 1.415, 6.004], [-6.004, 1.415, 6.004], [0.0, 0.0, 6.004], [-12.007, 0.0, 6.004], [-8.005, 0.0, 6.004], [-4.002, 0.0, 6.004], [-0.012, 4.228, 7.942], [-11.981, 4.24, 7.974], [-4.028, 4.25, 8.024], [-7.996, 4.254, 8.053], [-13.993, 2.855, 7.962], [-2.033, 2.838, 7.996], [-9.979, 2.817, 8.033], [-6.018, 2.803, 8.065], [-0.006, 5.731, 9.834], [-11.994, 5.695, 9.927], [-14.001, 1.4, 9.905], [-4.01, 5.658, 10.038], [-8.013, 5.629, 10.118], [-2.014, 1.41, 9.991], [-9.995, 1.42, 10.074], [-6.016, 1.413, 10.149], [-15.984, 4.264, 11.716], [-12.076, 4.22, 11.841], [-14.046, 2.848, 11.809], [-3.931, 4.163, 12.004], [-1.886, 2.836, 11.966], [-8.052, 4.262, 12.177], [-10.072, 2.865, 12.076], [-6.032, 2.886, 12.17], [-1.376, 1.782, 14.235], [-14.266, 2.029, 14.182], [-15.655, 4.977, 14.524], [-10.495, 1.744, 14.33], [-12.498, 5.28, 14.574], [-5.852, 1.893, 14.557], [-3.681, 5.671, 14.502], [-8.14, 5.743, 15.058], [-16.103, 4.825, 17.459], [-3.28, 4.671, 17.209], [-6.433, 4.736, 17.413], [-9.69, 4.856, 17.586], [-12.814, 4.904, 17.518], [-14.228, 2.123, 17.141], [-1.569, 2.008, 17.162], [-4.727, 1.986, 17.314], [-7.932, 2.063, 17.658], [-11.092, 2.12, 17.174], [-1.636, 1.971, 20.231], [-4.84, 2.016, 20.456], [-8.069, 2.014, 20.613], [-11.281, 2.039, 20.213], [-14.458, 1.98, 20.202], [-15.796, 4.797, 20.329], [-3.062, 4.831, 20.203], [-6.293, 4.875, 20.427], [-9.443, 4.879, 20.545], [-12.694, 4.849, 20.493], [-3.296, 4.844, 23.111], [-6.599, 4.927, 23.337], [-9.789, 4.656, 23.575], [-12.862, 4.644, 23.537], [-16.17, 4.754, 23.212], [-1.472, 2.019, 23.385], [-4.602, 2.074, 23.54], [-7.831, 2.15, 23.698], [-11.088, 1.865, 23.185], [-14.269, 2.004, 23.123]]}}, {"contact_face": "(110)", "contact_strains_percent": [1.5, -6.5], "area_angstrom2": 113.3, "formula": "Be63Sn72Te70", "electron_barrier_eV": 1.81, "hole_barrier_eV": 0.59, "interface_energy_J_per_m2": 0.6, "rough_electron_barriers_at_the_semiconductors_upper_and_lower_faces_from_the_field_in_its_middle_eV": [1.75, 1.88], "k_mesh": [4, 2, 1], "largest_force_eV_per_angstrom": 0.065, "relaxation_settled": true, "thickest_mixed_layer_angstrom": 0.0, "contact_atoms": 72, "contact_atoms_over_3.6_angstrom_from_the_semiconductors": 56, "structure_from_the_learned_potential": {"lattice_angstrom": [[-8.005, 5.66, 0.0], [-4.002, -11.32, 0.0], [-0.345, 4.69, 45.534]], "species": ["Sn", "Sn", "Sn", "Sn", "Sn", "Sn", "Sn", "Sn", "Sn", "Sn", "Sn", "Sn", "Sn", "Sn", "Sn", "Sn", "Sn", "Sn", "Te", "Te", "Te", "Te", "Te", "Be", "Be", "Be", "Te", "Be", "Te", "Te", "Te", "Be", "Be", "Te", "Be", "Te", "Te", "Be", "Te", "Te", "Te", "Be", "Be", "Be", "Be", "Be", "Be", "Be", "Be", "Be", "Te", "Te", "Te", "Te", "Te", "Te", "Te", "Te", "Te", "Te", "Be", "Be", "Be", "Be", "Be", "Te", "Te", "Te", "Te", "Te", "Be", "Be", "Be", "Be", "Be", "Te", "Te", "Te", "Te", "Te", "Be", "Be", "Be", "Be", "Be", "Te", "Te", "Te", "Te", "Te", "Be", "Be", "Be", "Be", "Be", "Te", "Te", "Te", "Te", "Te", "Be", "Be", "Be", "Be", "Be", "Te", "Te", "Te", "Te", "Te", "Be", "Be", "Be", "Be", "Be", "Te", "Te", "Te", "Te", "Te", "Be", "Be", "Be", "Be", "Be", "Te", "Te", "Te", "Te", "Te", "Be", "Be", "Be", "Be", "Be", "Be", "Be", "Be", "Be", "Te", "Te", "Be", "Te", "Te", "Te", "Be", "Te", "Te", "Te", "Te", "Te", "Sn", "Sn", "Sn", "Sn", "Sn", "Sn", "Sn", "Sn", "Sn", "Sn", "Sn", "Sn", "Sn", "Sn", "Sn", "Sn", "Sn", "Sn", "Sn", "Sn", "Sn", "Sn", "Sn", "Sn", "Sn", "Sn", "Sn", "Sn", "Sn", "Sn", "Sn", "Sn", "Sn", "Sn", "Sn", "Sn", "Sn", "Sn", "Sn", "Sn", "Sn", "Sn", "Sn", "Sn", "Sn", "Sn", "Sn", "Sn", "Sn", "Sn", "Sn", "Sn", "Sn", "Sn"], "cartesian_positions_angstrom": [[-9.937, -6.743, -18.715], [-5.934, -4.252, -18.506], [-2.05, -2.386, -18.472], [-2.093, 0.787, -18.48], [-5.641, -1.217, -18.137], [-9.718, -2.314, -18.347], [-5.826, -7.378, -18.188], [-3.093, -5.276, -17.903], [-7.848, 1.176, -17.89], [-4.932, 1.859, -17.746], [-11.352, -4.534, -17.346], [-7.879, -4.284, -16.097], [-7.967, -1.247, -16.173], [-7.911, -7.442, -15.8], [-1.846, -1.441, -15.686], [-4.027, -7.696, -15.529], [-4.77, -1.178, -14.95], [-6.951, 4.582, -14.797], [-6.1, -9.366, -14.361], [-10.119, -3.904, -14.094], [-5.749, -4.017, -14.105], [-1.975, -4.187, -14.101], [-6.04, 1.494, -14.096], [-3.934, -5.622, -13.938], [-8.001, 0.102, -13.976], [-6.094, -8.359, -12.079], [-8.057, -6.96, -12.088], [-1.995, -2.888, -12.001], [-3.969, -1.449, -11.991], [-7.984, -1.394, -12.021], [-7.973, 4.167, -11.991], [-5.98, -2.829, -11.937], [-10.007, -2.757, -11.93], [-4.012, -7.003, -11.934], [-5.917, 2.792, -11.944], [-2.001, 1.442, -10.099], [-10.004, -4.234, -10.004], [-8.005, 5.696, -10.044], [-1.979, -4.258, -9.98], [-6.029, -4.254, -9.979], [-5.98, 1.384, -9.975], [-3.977, 0.014, -10.011], [-8.026, -5.694, -10.028], [-7.984, -0.005, -9.988], [-4.007, -5.612, -9.93], [-6.012, -8.507, -8.037], [-5.999, -2.824, -7.998], [-1.987, -2.822, -7.998], [-10.01, -2.828, -7.997], [-6.0, 2.833, -8.002], [-8.001, 4.264, -8.028], [-3.986, -1.415, -8.009], [-8.005, -7.082, -8.003], [-8.004, -1.422, -7.995], [-4.008, -7.085, -7.985], [-6.004, -4.245, -6.004], [-6.004, 1.415, -6.004], [-2.001, -4.245, -6.004], [-6.004, -9.905, -6.004], [-10.006, -4.245, -6.004], [-4.002, 0.0, -6.004], [-8.005, -5.66, -6.004], [0.0, 0.0, -6.004], [-4.002, -5.66, -6.004], [-8.005, 0.0, -6.004], [-4.002, -1.415, -4.002], [-8.005, -7.075, -4.002], [-8.005, 4.245, -4.002], [-4.002, -7.075, -4.002], [-8.005, -1.415, -4.002], [-6.004, -8.49, -4.002], [-6.004, -2.83, -4.002], [-10.006, -2.83, -4.002], [-2.001, -2.83, -4.002], [-6.004, 2.83, -4.002], [-6.004, -9.905, -2.001], [-6.004, -4.245, -2.001], [-10.006, -4.245, -2.001], [-2.001, -4.245, -2.001], [-6.004, 1.415, -2.001], [-4.002, -5.66, -2.001], [-4.002, 0.0, -2.001], [-8.005, 0.0, -2.001], [-4.002, -11.32, -2.001], [-8.005, -5.66, -2.001], [-4.002, -7.075, 0.0], [-4.002, -1.415, 0.0], [-8.005, -1.415, 0.0], [-8.005, 4.245, 0.0], [-8.005, -7.075, 0.0], [-2.001, -2.83, 0.0], [-6.004, -8.49, 0.0], [-6.004, 2.83, 0.0], [-10.006, -2.83, 0.0], [-6.004, -2.83, 0.0], [-2.001, -4.245, 2.001], [-6.004, -9.905, 2.001], [-6.004, 1.415, 2.001], [-10.006, -4.245, 2.001], [-6.004, -4.245, 2.001], [-4.002, -11.32, 2.001], [-4.002, -5.66, 2.001], [-8.005, -5.66, 2.001], [-8.005, 0.0, 2.001], [-4.002, 0.0, 2.001], [-8.005, 4.245, 4.002], [-4.002, -7.075, 4.002], [-8.005, -7.075, 4.002], [-8.005, -1.415, 4.002], [-4.002, -1.415, 4.002], [-10.006, -2.83, 4.002], [-2.001, -2.83, 4.002], [-6.004, -2.83, 4.002], [-6.004, 2.83, 4.002], [-6.004, -8.49, 4.002], [-10.006, -4.245, 6.004], [-2.001, -4.245, 6.004], [-6.004, -4.245, 6.004], [-6.004, 1.415, 6.004], [-6.004, -9.905, 6.004], [-8.005, 0.0, 6.004], [-4.002, -11.32, 6.004], [-4.002, 0.0, 6.004], [-8.005, -5.66, 6.004], [-4.002, -5.66, 6.004], [-8.013, -7.077, 7.999], [-8.022, -1.417, 8.006], [-3.983, -1.431, 8.008], [-3.983, -7.093, 8.009], [-8.03, 4.264, 8.032], [-6.028, 2.895, 7.945], [-6.008, -2.779, 7.957], [-6.005, -8.476, 8.007], [-9.997, -2.88, 8.027], [-1.996, -2.9, 8.073], [-8.113, -5.632, 9.964], [-8.111, 0.061, 9.94], [-3.995, 0.034, 9.94], [-11.922, -5.52, 9.941], [-5.993, -4.335, 9.857], [-6.036, 1.391, 9.879], [-3.895, -5.662, 9.991], [-2.011, 1.445, 10.048], [-9.981, -4.111, 10.101], [-2.018, -4.159, 10.174], [-6.081, -8.475, 12.062], [-7.891, -6.849, 12.122], [-4.118, -7.053, 12.118], [-8.055, -1.117, 12.157], [-4.075, -1.0, 12.159], [-7.874, 4.671, 12.151], [-5.986, -3.068, 12.4], [-5.975, 2.539, 12.532], [-10.038, -2.183, 14.211], [-1.931, -1.327, 14.183], [-5.396, -5.348, 14.234], [-6.147, -9.562, 14.423], [-10.091, -5.261, 14.359], [-6.236, 0.034, 14.466], [-2.468, -4.345, 14.468], [-3.983, -9.301, 16.322], [-7.65, -7.917, 16.523], [-8.073, 1.476, 16.346], [-3.914, 0.206, 16.384], [-7.709, -1.87, 16.422], [-7.766, -4.875, 16.292], [-3.631, -6.328, 16.602], [-3.713, -2.814, 16.699], [-7.66, 4.42, 16.428], [-1.875, -0.837, 18.396], [-1.827, -4.051, 18.745], [-5.828, 3.481, 18.57], [-9.688, -1.54, 18.636], [-6.004, 0.408, 18.514], [-5.86, -9.086, 18.66], [-9.874, -4.665, 18.444], [-5.866, -2.777, 18.653], [-5.897, -5.848, 18.463], [-8.014, -6.282, 20.601], [-3.982, 1.873, 20.726], [-4.034, -7.48, 20.573], [-3.985, -1.202, 20.613], [-7.872, 6.311, 20.705], [-7.98, -3.188, 20.749], [-3.918, -4.411, 20.858], [-8.027, 3.209, 20.644], [-7.961, -0.006, 20.784], [-2.123, -2.445, 22.797], [-9.968, 0.069, 23.012], [-6.135, 2.007, 22.772], [-10.192, -3.027, 22.699], [-6.023, -1.22, 22.864], [-2.037, 0.669, 22.83], [-10.021, -6.171, 22.902], [-6.104, -4.342, 22.885], [-6.055, -7.473, 22.794], [-4.195, 3.611, 24.884], [-4.222, 0.469, 24.82], [-4.243, -8.904, 24.923], [-4.175, -2.678, 25.035], [-8.149, 4.882, 24.862], [-8.34, -4.452, 24.892], [-4.229, -5.775, 24.963], [-8.167, 1.822, 24.994], [-7.993, -1.346, 25.139]]}, "structure_relaxed_in_r2scan": {"lattice_angstrom": [[-8.005, 5.66, 0.0], [-4.002, -11.32, 0.0], [-0.335, 4.658, 45.592]], "species": ["Sn", "Sn", "Sn", "Sn", "Sn", "Sn", "Sn", "Sn", "Sn", "Sn", "Sn", "Sn", "Sn", "Sn", "Sn", "Sn", "Sn", "Sn", "Te", "Te", "Te", "Te", "Te", "Be", "Be", "Be", "Te", "Be", "Te", "Te", "Te", "Be", "Be", "Te", "Be", "Te", "Te", "Be", "Te", "Te", "Te", "Be", "Be", "Be", "Be", "Be", "Be", "Be", "Be", "Be", "Te", "Te", "Te", "Te", "Te", "Te", "Te", "Te", "Te", "Te", "Be", "Be", "Be", "Be", "Be", "Te", "Te", "Te", "Te", "Te", "Be", "Be", "Be", "Be", "Be", "Te", "Te", "Te", "Te", "Te", "Be", "Be", "Be", "Be", "Be", "Te", "Te", "Te", "Te", "Te", "Be", "Be", "Be", "Be", "Be", "Te", "Te", "Te", "Te", "Te", "Be", "Be", "Be", "Be", "Be", "Te", "Te", "Te", "Te", "Te", "Be", "Be", "Be", "Be", "Be", "Te", "Te", "Te", "Te", "Te", "Be", "Be", "Be", "Be", "Be", "Te", "Te", "Te", "Te", "Te", "Be", "Be", "Be", "Be", "Be", "Be", "Be", "Be", "Be", "Te", "Te", "Be", "Te", "Te", "Te", "Be", "Te", "Te", "Te", "Te", "Te", "Sn", "Sn", "Sn", "Sn", "Sn", "Sn", "Sn", "Sn", "Sn", "Sn", "Sn", "Sn", "Sn", "Sn", "Sn", "Sn", "Sn", "Sn", "Sn", "Sn", "Sn", "Sn", "Sn", "Sn", "Sn", "Sn", "Sn", "Sn", "Sn", "Sn", "Sn", "Sn", "Sn", "Sn", "Sn", "Sn", "Sn", "Sn", "Sn", "Sn", "Sn", "Sn", "Sn", "Sn", "Sn", "Sn", "Sn", "Sn", "Sn", "Sn", "Sn", "Sn", "Sn", "Sn"], "cartesian_positions_angstrom": [[-9.926, -6.707, -18.726], [-5.912, -4.2, -18.518], [-2.062, -2.333, -18.466], [-2.137, 0.855, -18.568], [-5.665, -1.203, -18.135], [-9.678, -2.335, -18.366], [-5.801, -7.331, -18.152], [-3.061, -5.3, -17.916], [-7.852, 1.167, -17.897], [-4.947, 1.869, -17.767], [-11.383, -4.484, -17.376], [-7.877, -4.274, -16.061], [-7.964, -1.238, -16.143], [-7.88, -7.413, -15.838], [-1.872, -1.608, -15.635], [-4.04, -7.712, -15.515], [-4.768, -1.191, -14.972], [-6.969, 4.499, -14.856], [-6.117, -9.339, -14.36], [-10.142, -3.935, -14.096], [-5.736, -4.032, -14.094], [-1.98, -4.231, -14.042], [-6.072, 1.493, -14.071], [-3.943, -5.65, -13.934], [-7.997, 0.077, -13.949], [-6.088, -8.351, -12.073], [-8.066, -6.974, -12.062], [-1.993, -2.874, -11.975], [-3.979, -1.452, -11.979], [-7.984, -1.402, -11.998], [-7.976, 4.173, -11.998], [-5.982, -2.835, -11.922], [-10.006, -2.75, -11.929], [-4.012, -7.005, -11.921], [-5.93, 2.791, -11.929], [-2.001, 1.446, -10.096], [-10.01, -4.232, -10.004], [-8.008, 5.695, -10.046], [-1.983, -4.256, -9.97], [-6.034, -4.262, -9.972], [-5.981, 1.384, -9.967], [-3.977, 0.016, -10.007], [-8.035, -5.692, -10.022], [-7.984, -0.003, -9.977], [-4.005, -5.615, -9.928], [-6.013, -8.503, -8.036], [-6.0, -2.824, -7.997], [-1.986, -2.818, -7.995], [-10.012, -2.829, -7.999], [-6.0, 2.832, -8.0], [-8.0, 4.263, -8.026], [-3.988, -1.416, -8.009], [-8.009, -7.08, -8.0], [-8.006, -1.424, -7.992], [-4.01, -7.084, -7.984], [-6.004, -4.245, -6.004], [-6.004, 1.415, -6.004], [-2.001, -4.245, -6.004], [-6.004, -9.905, -6.004], [-10.006, -4.245, -6.004], [-4.002, 0.0, -6.004], [-8.005, -5.66, -6.004], [0.0, 0.0, -6.004], [-4.002, -5.66, -6.004], [-8.005, 0.0, -6.004], [-4.002, -1.415, -4.002], [-8.005, -7.075, -4.002], [-8.005, 4.245, -4.002], [-4.002, -7.075, -4.002], [-8.005, -1.415, -4.002], [-6.004, -8.49, -4.002], [-6.004, -2.83, -4.002], [-10.006, -2.83, -4.002], [-2.001, -2.83, -4.002], [-6.004, 2.83, -4.002], [-6.004, -9.905, -2.001], [-6.004, -4.245, -2.001], [-10.006, -4.245, -2.001], [-2.001, -4.245, -2.001], [-6.004, 1.415, -2.001], [-4.002, -5.66, -2.001], [-4.002, 0.0, -2.001], [-8.005, 0.0, -2.001], [-4.002, -11.32, -2.001], [-8.005, -5.66, -2.001], [-4.002, -7.075, 0.0], [-4.002, -1.415, 0.0], [-8.005, -1.415, 0.0], [-8.005, 4.245, 0.0], [-8.005, -7.075, 0.0], [-2.001, -2.83, 0.0], [-6.004, -8.49, 0.0], [-6.004, 2.83, 0.0], [-10.006, -2.83, 0.0], [-6.004, -2.83, 0.0], [-2.001, -4.245, 2.001], [-6.004, -9.905, 2.001], [-6.004, 1.415, 2.001], [-10.006, -4.245, 2.001], [-6.004, -4.245, 2.001], [-4.002, -11.32, 2.001], [-4.002, -5.66, 2.001], [-8.005, -5.66, 2.001], [-8.005, 0.0, 2.001], [-4.002, 0.0, 2.001], [-8.005, 4.245, 4.002], [-4.002, -7.075, 4.002], [-8.005, -7.075, 4.002], [-8.005, -1.415, 4.002], [-4.002, -1.415, 4.002], [-10.006, -2.83, 4.002], [-2.001, -2.83, 4.002], [-6.004, -2.83, 4.002], [-6.004, 2.83, 4.002], [-6.004, -8.49, 4.002], [-10.006, -4.245, 6.004], [-2.001, -4.245, 6.004], [-6.004, -4.245, 6.004], [-6.004, 1.415, 6.004], [-6.004, -9.905, 6.004], [-8.005, 0.0, 6.004], [-4.002, -11.32, 6.004], [-4.002, 0.0, 6.004], [-8.005, -5.66, 6.004], [-4.002, -5.66, 6.004], [-8.015, -7.078, 7.986], [-8.021, -1.416, 8.007], [-3.985, -1.428, 8.005], [-3.986, -7.094, 8.007], [-8.033, 4.265, 8.024], [-6.028, 2.897, 7.944], [-6.008, -2.779, 7.954], [-6.005, -8.474, 8.001], [-9.996, -2.872, 8.023], [-1.998, -2.889, 8.065], [-8.114, -5.647, 9.951], [-8.095, 0.073, 9.937], [-4.002, 0.039, 9.937], [-11.93, -5.522, 9.934], [-5.998, -4.346, 9.833], [-6.036, 1.4, 9.864], [-3.902, -5.662, 9.986], [-2.015, 1.447, 10.03], [-9.979, -4.126, 10.075], [-2.018, -4.166, 10.143], [-6.096, -8.471, 12.031], [-7.899, -6.862, 12.093], [-4.14, -7.057, 12.112], [-8.056, -1.082, 12.175], [-4.071, -1.042, 12.14], [-7.893, 4.657, 12.14], [-6.018, -3.072, 12.372], [-5.984, 2.552, 12.522], [-10.071, -2.13, 14.24], [-1.948, -1.329, 14.21], [-5.35, -5.301, 14.23], [-6.189, -9.561, 14.388], [-10.128, -5.221, 14.342], [-6.224, 0.019, 14.455], [-2.468, -4.346, 14.475], [-4.024, -9.355, 16.306], [-7.658, -7.928, 16.496], [-8.076, 1.436, 16.318], [-3.894, 0.205, 16.435], [-7.679, -1.871, 16.428], [-7.746, -4.868, 16.209], [-3.614, -6.336, 16.623], [-3.737, -2.815, 16.702], [-7.639, 4.402, 16.353], [-1.808, -0.882, 18.396], [-1.833, -4.082, 18.705], [-5.838, 3.468, 18.549], [-9.663, -1.578, 18.631], [-6.046, 0.384, 18.474], [-5.88, -9.108, 18.648], [-9.854, -4.694, 18.407], [-5.886, -2.781, 18.694], [-5.918, -5.859, 18.417], [-8.021, -6.301, 20.596], [-4.02, 1.859, 20.698], [-4.065, -7.466, 20.538], [-3.97, -1.194, 20.626], [-7.837, 6.301, 20.733], [-7.975, -3.212, 20.816], [-3.879, -4.42, 20.924], [-8.041, 3.183, 20.645], [-7.948, -0.017, 20.818], [-2.132, -2.444, 22.792], [-9.923, 0.057, 23.068], [-6.128, 2.007, 22.752], [-10.226, -2.995, 22.676], [-5.99, -1.202, 22.92], [-2.042, 0.693, 22.787], [-10.026, -6.161, 22.938], [-6.088, -4.326, 22.858], [-6.043, -7.465, 22.842], [-4.216, 3.61, 24.962], [-4.14, 0.497, 24.889], [-4.242, -8.9, 24.994], [-4.127, -2.639, 25.116], [-8.193, 4.926, 24.872], [-8.323, -4.434, 24.915], [-4.217, -5.728, 24.969], [-8.134, 1.837, 25.035], [-7.933, -1.339, 25.22]]}}], "notes_on_the_results": {"notes": ["in cells 1, 2 and 4 the two interfaces together are rich in the semiconductor's anions, as the search could choose among a face's endings and add atoms; a real contact with fewer to draw on could have another barrier", "in 2 of its 4 cells the two crystals have mixed, so the interface isn't abrupt: the barrier there is that of the mixed layer found, and not of the contact's own crystal and face, and the interface energy includes the heat of that reaction, as far as this thin cell and short search let it go", "the search could add or remove atoms at the chemical potentials given, as if from a reservoir, and the interface energy includes what that gained; had the two crystals been their only source, with pure elements left over, the same cells would give 0.79 J/m², or less if those elements reacted in turn", "in cells 1 and 2 the thin contact has sheared, changed its structure or lost its order, as most atoms in its middle have left its crystal's sites, and the interface energy includes what that gained"]}, "run_times": ["structure search with the learned potential PET-MAD, 5 runs (122 to 205 atoms): 388 to 757 s each on 16 vCPUs (AMD EPYC).", "r²SCAN relaxation in our DFT code, 2 runs (150 to 155 atoms): 201 to 231 s each on 16 vCPUs (AMD EPYC).", "r²SCAN single point in our DFT code (155 atoms): 1,254 s on 16 vCPUs (AMD EPYC).", "r²SCAN relaxation in our DFT code, 2 runs (188 to 205 atoms): 155 to 202 s each on 60 vCPUs (AMD EPYC, Intel Xeon).", "r²SCAN single point in our DFT code, 2 runs (188 to 205 atoms): 132 to 146 s each on 60 vCPUs (AMD EPYC).", "r²SCAN single point in our DFT code (150 atoms): 179 s on 16 vCPUs (AMD EPYC)."]}